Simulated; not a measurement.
{"formula": "Fr3LaBi2O6", "space_group": "P-3m1", "property": "refractive index and optical absorption", "method": {"name": "r²SCAN+rVV10 by independent particles, moved to HSE06's gap, without excitons, local fields, phonons or spin–orbit coupling", "program": "dft", "known_error": "In our tests on 54 crystals with direct gaps over 1.2 eV, it missed the refractive index measured below the gap by 3% on average, while Abbe numbers were about a quarter too high, and absorption near the edge was often only half the measured."}, "notes": ["If p, d or f levels of Bi form a band edge, spin–orbit coupling mixes them, which can brighten a weak or forbidden transition, though not one that parity forbids. r²SCAN+rVV10 misplaces the f levels of La, so the transitions from or to them are unreliable.", "The onsets share the error of HSE06's gap. In our tests on 150 semiconductors to which it gave 1 to 4 eV, HSE06 missed the measured gap by 0.3 eV on average, and was up to about 1 eV too narrow in ionic ones.", "Coordinates of k are in the reciprocal axes of the conventional cell.", "The remaining notes are on the crystal's structure and ground state.", "Nearly all the compounds of Fr from which the hull is built are copies of like elements' compounds, so a missing competing phase is likelier than usual.", "Without spin–orbit coupling, a wide gap in r²SCAN+rVV10 of an oxide of Bi is typically within about 10% of the measured edge of absorption.", "With spin–orbit coupling a gap in r²SCAN+rVV10 is usually too narrow, so it needn't be nearer the real one than the gap without."], "caution": "Some of these results are doubtful; see the notes after them.", "values": {"refractive_index_at_long_wavelengths": 1.98, "electronic_permittivity": 3.94, "refractive_index_at_589_nm": 2.05, "refractive_index_at_589_nm_by_polarisation": {"across c": 2.07, "along c": 2.01}, "birefringence_at_long_wavelengths": 0.048, "birefringence_at_589_nm": 0.057, "abbe_number": 20, "onset_of_direct_absorption_at_1_per_μm_eV": 4.03, "onset_above_band_gap_eV": 0.12, "onset_of_direct_absorption_at_10_per_μm_eV": 4.06, "direct_absorption_at_589_nm_per_μm": 0, "efficiency_of_an_ideal_solar_cell_0.5_μm_thick_by_direct_absorption_percent": 0.0}, "structure": {"cell": {"a": 6.519, "c": 7.953}, "sites": [["Fr", "1a", 0, 0, 0], ["Fr", "2d", "1/3", "2/3", 0.3381], ["La", "1b", 0, 0, 0.5], ["Bi", "2d", "1/3", "2/3", 0.8026], ["O", "6i", 0.1741, 0.8259, 0.6779]], "relaxed_in": "r²SCAN+rVV10", "starting_structure": "a guess, made by putting other elements into another crystal's structure, with its cell estimated from like compounds, by learned potentials and a fit to DFT's volumes"}, "ground_state": {"method": "r²SCAN+rVV10", "program": "dft", "energy_above_hull_meV_per_atom": 0, "magnetic_order": "none"}, "notes_on_the_results": {"notes": ["Every transition is moved up by 0.72 eV, which makes the least direct gap 4.03 eV, as in HSE06. The band gap in HSE06 is 3.91 eV, and without phonons nothing is absorbed between the two.", "The transition across r²SCAN+rVV10's least direct gap, at a point near k = (0.16, 0.32, 0.42), is weak: its Kane energy 2|p|²/m is 0.42 eV, as a mean over polarisations (0.42 across c and 0.41 along c). The first transition at that point whose mean Kane energy is 1 eV or more lies 0.83 eV higher. But absorption is strong just above that gap, so the transition across the least direct gap doesn't describe the edge.", "Up to 11 eV, the mean ε₂, smoothed by 0.1 eV, has 5 peaks, of which the lowest in energy and the most prominent are 2.7 at 4.9 eV, 4.8 at 6.2 eV, 3.6 at 8.2 eV and 3.6 at 10.7 eV.", "Spin–orbit coupling, which is left out, narrows the least direct gap by 0.21 eV, and may move the onsets by as much."]}, "run_times": {"this_property": ["HSE06 single point with band energies (12 atoms, 18 k-points, bands at 4 k-points): 17 s on 16 vCPUs (Intel Xeon).", "r²SCAN+rVV10 single point with independent-particle optics, 2 runs (12 atoms, 72 k-points): 43 s (1 k-point for the optics, 37 empty bands) and 8.2 min (66 empty bands, k·p interpolation between the k-points) on 4 vCPUs (Intel Xeon).", "Together these used 40 vCPU-minutes."]}}